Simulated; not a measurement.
{"formula": "AlGeSe3", "space_group": "P-31m", "property": "relaxed structure and formation energy", "method": {"name": "r²SCAN+rVV10", "program": "dft", "known_error": "On layered crystals in our tests, it missed measured formation enthalpies by 0.08 eV per atom and volumes by 1.9% on average. Its competing phases and elements may have used any of our builds. Put on one zero, their energies agreed within 0.13 meV per atom in nine of ten, but about one magnetic run in fifty ended in another state."}, "notes": ["A learned potential took the relaxation's first steps, and DFT finished it. No distortion of lower symmetry was looked for, except any that an order of spins or orbitals brings, so the crystal may be unstable against one.", "The hull is built from a list of measured and predicted phases of these elements, in the same method. Most of those were relaxed by a learned potential and then loosely by DFT, which in a few left the potential's cell as it was.", "The formation energy is relative to fcc Al, diamond Ge and trigonal Se.", "Our list of phases has no other structure of this formula, so none was compared.", "The gap in r²SCAN+rVV10 is typically 20 to 30% too narrow, by our tests."], "values": {"formation_energy_eV_per_atom": -0.625, "energy_above_hull_meV_per_atom": 12, "cohesive_energy_eV_per_atom": 3.81, "band_gap_eV": 1.68, "gap_is_direct": false, "least_direct_gap_eV": 2.05, "density_g_per_cm3": 4.76, "volume_Å3_per_atom": 23.47, "magnetic_order": "none", "dimensions_of_bonding": 2, "is_polar": false, "nearest_neighbours_Å": {"Ge–Ge": 2.33, "Ge–Se": 2.36, "Al–Se": 2.61}, "neighbours": {"Al": "6 Se at 2.61 Å [AlSe₆ octahedron, angles 85 to 100°]", "Ge": "1 Ge at 2.33 Å and 3 Se at 2.36 Å [GeSe₃, with angles of 116°]", "Se": "1 Ge at 2.36 Å and 2 Al at 2.61 Å"}, "shortest_distances_of_other_pairs_Å": {"Al–Al": 3.67, "Al–Ge": 3.85}, "lowest_mixture_of_other_formulas": [{"formula": "Al2Se3", "space_group": "Pnma", "share_of_atoms": 0.5, "formation_energy_eV_per_atom": -0.996, "structure_is_by_analogy": true}, {"formula": "GeSe2", "space_group": "I-42d", "share_of_atoms": 0.3, "formation_energy_eV_per_atom": -0.301, "structure_is_from": "the Materials Project"}, {"formula": "GeSe", "space_group": "R-3m", "share_of_atoms": 0.2, "formation_energy_eV_per_atom": -0.242, "structure_is_from": "Alexandria"}], "energy_above_that_mixture_meV_per_atom": 12}, "structure": {"cell": {"a": 6.364, "c": 6.694}, "sites": [["Al", "2c", "1/3", "2/3", 0], ["Ge", "2e", 0, 0, 0.174], ["Se", "6k", 0.3641, 0, 0.2441]], "relaxed_in": "r²SCAN+rVV10", "before_relaxation": {"source": "a calculated one, made by putting other elements into a structure from the Materials Project or the Crystallography Open Database and relaxing it with the learned potential PET-OMat", "space_group": "P-31m", "cell": {"a": 6.433, "c": 7.466}, "sites": [["Al", "2c", "1/3", "2/3", 0], ["Ge", "2e", 0, 0, 0.1577], ["Se", "6k", 0.3663, 0, 0.2211]]}}, "notes_on_the_results": {"notes": ["Through its 6 Se, Al shares edges with 3 Al, and corners with 6 Ge. Through its 3 Se, Ge shares corners with 6 Al.", "The strongest bonds, judged by their lengths, form layers, and the shortest contact between those is Se–Se at 3.84 Å.", "The Al₂Se₃ in the mixture lies 5 meV per atom below a measured form, which is in space group Cc (COD 2310488).", "The GeSe in the mixture lies 29 meV per atom below a measured form, which is in space group Pnma (COD 1528768).", "No moments survive from a start with parallel spins.", "The band gap is indirect, from a point near k = (0.24, 0.19, 0.11) to Γ. The least direct gap lies at a point near k = (0.32, 0.32, 0.14). Here k is in the reciprocal axes of the conventional cell."]}, "run_times": {"relaxation_and_ground_state": ["The learned potential PET-MAD, first guess at the structure, which DFT may not use (10 atoms): 15 s on 4 vCPUs (Intel Xeon).", "r²SCAN+rVV10 single point (10 atoms, 4×4×4 k-mesh, spin-polarised): 7 s on 4 vCPUs (AMD EPYC 9R45).", "r²SCAN+rVV10 relaxation, 2 runs (10 atoms): 11 s (192 k-points, 2 steps) and 13 s (4×4×4 k-mesh, 7 steps) on 4 vCPUs (AMD EPYC 9R45).", "r²SCAN+rVV10 single point with band energies, 3 runs (10 atoms, 4×4×4 k-mesh): from 6 s (bands at 12 k-points) to 26 s (bands at 43 k-points) on 4 vCPUs, summing to 40 s.", "Together these used 5.7 vCPU-minutes."]}}